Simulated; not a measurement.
{"formula": "FeAlF6", "space_group": "R-3", "property": "infrared spectrum", "method": {"name": "r²SCAN+U (U = 2.5 eV on Fe), from the harmonic vibrations at Γ and the Born charges, with those charges from Berry phases, and with the electronic permittivity in HSE06", "program": "our DFT code", "known_error": "In our tests of r²SCAN on 200 measured infrared and Raman lines of 41 crystals, half of the frequencies were within 1.6% and nine in ten within 7%, soft ones worst, but no intensity was compared with a measurement; none of those tests was on a magnet."}, "notes": ["In our tests HSE06's electronic permittivity was 5% below the measured one in MnO, and 7 to 25% below PBEsol+U's in four oxides.", "By symmetry, the optical modes are 3Ag + 3Eg, seen in Raman spectra alone; and 4Au + 4Eu, seen in infrared spectra alone.", "Only a few kinds of bond are examined in naming a mode's motion, so it may also stretch others.", "The lines are at their harmonic, transverse frequencies. Stability away from Γ wasn't calculated. Intensities are areas, averaged over directions and for a mole of the formula as it's written. A relative one has the largest as 100, and is null where symmetry forbids the line. Brackets give the direction of the field that is absorbed. Only the main shares of the kinetic energy are given.", "The remaining notes are on the crystal's structure and ground state.", "In our tests on five chlorides and bromides, the gap in r²SCAN with a U was up to 1.5 eV too narrow. We have tested no fluoride, whose gap may be several eV too narrow.", "r²SCAN+U can choose the wrong magnetic order, or give one to a crystal that really has none."], "values": {"infrared_active_lines": 8, "strongest_line_cm-1": 583, "its_intensity_km_per_mol": 1270, "total_intensity_km_per_mol": 3287, "highest_polar_longitudinal_frequency_cm-1": 750, "lines": [{"frequency_cm-1": 124, "symmetry": "Eg", "relative_intensity": null, "raman_active": true, "kinetic_energy": "F 100%"}, {"frequency_cm-1": 204, "symmetry": "Ag", "relative_intensity": null, "raman_active": true, "kinetic_energy": "F 100%"}, {"frequency_cm-1": 204, "symmetry": "Eu (⊥ c)", "relative_intensity": 4, "raman_active": false, "kinetic_energy": "F 94%"}, {"frequency_cm-1": 224, "symmetry": "Au (∥ c)", "relative_intensity": 8, "raman_active": false, "kinetic_energy": "F 76%, Fe 24%"}, {"frequency_cm-1": 261, "symmetry": "Eu (⊥ c)", "relative_intensity": 46, "raman_active": false, "kinetic_energy": "F 50%, Fe 40%"}, {"frequency_cm-1": 270, "symmetry": "Au (∥ c)", "relative_intensity": 23, "raman_active": false, "kinetic_energy": "F 75%, Fe 16%"}, {"frequency_cm-1": 325, "symmetry": "Ag", "relative_intensity": null, "raman_active": true, "kinetic_energy": "F 100%"}, {"frequency_cm-1": 343, "symmetry": "Eg", "relative_intensity": null, "raman_active": true, "kinetic_energy": "F 100%"}, {"frequency_cm-1": 449, "symmetry": "Eg", "relative_intensity": null, "raman_active": true, "kinetic_energy": "F 100%", "motion": "stretches Al–F"}, {"frequency_cm-1": 470, "symmetry": "Eu (⊥ c)", "relative_intensity": 18, "raman_active": false, "kinetic_energy": "Al 50%, F 25%, Fe 25%"}, {"frequency_cm-1": 472, "symmetry": "Au (∥ c)", "relative_intensity": 0, "raman_active": false, "kinetic_energy": "Al 45%, Fe 30%, F 24%"}, {"frequency_cm-1": 577, "symmetry": "Au (∥ c)", "relative_intensity": 60, "raman_active": false, "kinetic_energy": "F 67%, Al 32%", "motion": "stretches Al–F"}, {"frequency_cm-1": 583, "symmetry": "Eu (⊥ c)", "relative_intensity": 100, "raman_active": false, "kinetic_energy": "F 72%, Al 26%", "motion": "stretches Al–F"}, {"frequency_cm-1": 668, "symmetry": "Ag", "relative_intensity": null, "raman_active": true, "kinetic_energy": "F 100%", "motion": "stretches Al–F"}]}, "structure": {"cell": {"a": 4.987, "c": 12.973}, "sites": [["Fe", "3a", 0, 0, 0], ["Al", "3b", 0, 0, 0.5], ["F", "18f", 0.013, 0.4046, 0.247]], "relaxed_in": "r²SCAN+U (U = 2.5 eV on Fe)", "starting_structure": "a calculated one from the Alexandria database"}, "ground_state": {"method": "r²SCAN+U", "program": "our DFT code", "energy_above_hull_meV_per_atom": 13, "magnetic_order": "antiferromagnetic"}, "repeats": [{"of": "the infrared spectrum", "report": ["Where the record gives no value, any figure that this repeat has for it isn't a value either.", "The force constants were calculated again, by displacements in VASP with r²SCAN+U, on the first calculation's structure, with no atom relaxed again. The highest mode lies at 669 cm⁻¹. The line at 583 cm⁻¹ moves to 591. The strengths rest on Born charges from Berry phases in VASP with r²SCAN+U. The strongest line, at 591 cm⁻¹ and of symmetry Eu, has 1233 km/mol for each formula unit. All the infrared modes together have 3210, or 34.47 km/mol for each Å³. The strongest has 38% of the whole spectrum's strength."]}], "notes_on_the_results": {"notes": ["The Born charges, as means over directions and each element's atoms, are 3.39 for Fe, 3.33 for Al and −1.12 for F. A line's dipole needn't follow from the mean Born charges, since their principal values run from −1.93 to −0.69 for F."]}, "run_times": {"this_property": ["Our DFT code, r²SCAN+U finite-difference Γ-point phonons with their ground state (16 atoms, 50 k-points, spin-polarised): 49 s on 16 vCPUs (AMD EPYC).", "Our DFT code, r²SCAN+U single point with Berry-phase polarisation (16 atoms, 5×5×5 k-mesh, spin-polarised): 11 s on 4 vCPUs (AMD EPYC).", "Our DFT code, r²SCAN+U single point with Berry-phase polarisation, 8 runs (16 atoms, 5×5×5 k-mesh, spin-polarised): 12 to 22 s each on 16 vCPUs (AMD EPYC), summing to 2.3 min.", "Our DFT code, HSE06 single point (16 atoms, 16 k-points, spin-polarised): 9 s on 16 vCPUs (AMD EPYC).", "Our DFT code, HSE06 DFPT permittivity and Born charges with their ground state (16 atoms, 16 k-points, further k-points of its own for the field's response, spin-polarised): 63 s on 16 vCPUs (AMD EPYC).", "Together these used 69 vCPU-minutes."]}}